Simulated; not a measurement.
{"formula": "CuAlSeS", "space_group": "I2_12_12_1", "property": "surface energy and band edges", "of": {"face": "(1 1 0)", "terminations": ["CuAlS2, with CuAlSe2 at 1.92 Å beneath it as cut", "CuAlSe2, with CuAlS2 at 1.92 Å beneath it as cut"]}, "method": {"name": "r²SCAN on a slab, with HSE06 for the band edges that are marked so", "program": "dft", "known_error": "In our tests on ten faces, ionisation energies were on average 0.4 eV off in HSE06 and 0.8 in r²SCAN, and up to 1.1 and 1.7 too low (MgO), and seven faces' affinities 0.3 and 0.4 eV off on average, and up to 0.9 and 1.2; the surface energy is untested."}, "notes": ["The band edges are the crystal's own, and leave out the face's states in the gap, which either side may hold.", "The cut breaks 2.4 Al–S (2.28 Å), 2.4 Al–Se (2.38 Å), 2.4 Cu–S (2.30 Å) and 2.4 Cu–Se (2.43 Å) bonds per nm², for the two new faces together.", "The slab's two sides differ, so its energy and stress are their means, and any pair of numbers is in the order of the terminations.", "The slab is bare and stoichiometric. A learned potential (PET-OMat) chose its cut and starting positions, from which r²SCAN relaxed it, with its middle held. A reconstruction may have been missed.", "The remaining notes are on the crystal's structure and ground state.", "r²SCAN puts Cu's and Ag's filled d levels too high, so such a compound's gap is typically 0.6 to 1.1 eV too narrow, and can close."], "values": {"mean_surface_energy_J_per_m2": 0.54, "ionisation_energy_eV": [5.47, 5.49], "electron_affinity_eV": [3.65, 3.67], "ionisation_energy_hse06_eV": [6.17, 6.2], "electron_affinity_hse06_eV": [3.54, 3.57], "empty_surface_states_below_conduction_bottom_eV": 0.21, "mean_tensile_surface_stress_averaged_over_directions_N_per_m": 0.4, "outer_atoms_move_out_from_slab_middle_A": [{"S": {"least": -0.04, "greatest": 0.26}, "Cu": -0.48, "Al": -0.59}, {"Se": {"least": 0.05, "greatest": 0.45}, "Cu": -0.61, "Al": -0.64}]}, "structure": {"cell": {"a": 5.447, "b": 5.436, "c": 10.765}, "sites": [["Cu", "4c", 0, 0.25, 0.1395], ["Al", "4c", 0, 0.25, 0.6297], ["Se", "4b", 0.25, 0.4978, 0], ["S", "4a", 0.2614, 0, 0.25]], "relaxed_in": "r²SCAN", "starting_structure": "a calculated one from the Materials Project", "slab": {"atoms": 40, "thickness_A": 19.2, "surface_cell": {"a": 6.62, "b": 6.62, "gamma": 108.9}}}, "ground_state": {"method": "r²SCAN", "program": "dft", "energy_above_hull_meV_per_atom": 9, "magnetic_order": "none"}, "run_times": {"this_property": ["The learned potential PET-OMat, first guess at the structure, which DFT may not use (8 atoms): 8 s on 4 vCPUs (Intel Xeon).", "The learned potential PET-OMat, screening and relaxations of candidate slabs, 3 runs (at most 128 atoms): from 26 s (1 face) to 4.4 min (14 faces) on 16 vCPUs (AMD EPYC), summing to 5.7 min.", "r²SCAN single point, 9 runs (16 k-points, cell with vacuum): from 17 s (24 atoms) to 48 s (40 atoms) on 16 vCPUs (AMD EPYC), summing to 4.8 min.", "r²SCAN single point, 6 runs: from 11 s (8 atoms, 80 k-points) to 25 s (24 atoms, 6 k-points, cell with vacuum) on 4 vCPUs (AMD EPYC), summing to 98 s.", "r²SCAN relaxation in a fixed cell, 6 runs (9 k-points, cell with vacuum): from 19 s (24 atoms, 5 steps) to 34 s (40 atoms, 5 steps) on 16 vCPUs (AMD EPYC), summing to 2.7 min.", "r²SCAN single point with band energies, 3 runs (40 atoms, 16 k-points, cell with vacuum): from 49 s (bands at 29 k-points) to 66 s (bands at 20 k-points) on 16 vCPUs (AMD EPYC), summing to 3.0 min.", "r²SCAN single point with band energies, 2 runs (8 atoms, bands at 1 k-point): 9 s (48 k-points) and 11 s (75 k-points) on 4 vCPUs (AMD EPYC).", "HSE06 single point with band energies (8 atoms, 75 k-points, bands at 3 k-points): 23 s on 16 vCPUs (AMD EPYC).", "HSE06 single point, 3 runs (24 atoms, cell with vacuum): from 4.0 min (4 k-points) to 8.4 min (6 k-points) on 16 vCPUs, summing to 17 min.", "Together these used 9.1 vCPU-hours.", "These runs were for 3 cuts of its faces together."]}}